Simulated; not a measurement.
{"formula": "Bi2WO4(TeO3)2", "space_group": "C2/c", "property": "point defect", "of": {"defect": "Sb on Te's site"}, "method": {"name": "r²SCAN+rVV10 supercell at one k-point, searched from several starting structures in PBEsol, corrected for its size, and set against HSE06's band edges", "program": "VASP 6.6.1, with our DFT code for the band edges and the permittivity, and pydefect 0.10.1 for the correction"}, "notes": ["Charges from +1 to −1 were calculated, in a supercell of 90 atoms whose images lie 10.4 Å apart. There, at one mean-value k-point, away from Γ, VASP relaxed nine defect structures with PBEsol, and then, with r²SCAN+rVV10, the best at each charge that the defect held. A relaxation stops, often at its first step in the second functional, once it is predicted to gain under 4 meV more in the first or 8 meV in the second, and that gain is counted. One that runs out of steps may have up to 50 meV left. The size correction (after Kumagai and Oba) uses a static permittivity of 17 to 32 by axis.", "Only the nearest neighbours are listed, so longer bonds may be left out. In such a compound of Bi and W, HSE06's gap may be too wide as well as too narrow, and the levels' depths err with it. The edges' error also passes into the formation energies of charged states, and of those with a shallow or localised carrier.", "The remaining notes are on the crystal's structure and ground state.", "Without spin–orbit coupling, a wide gap in r²SCAN+rVV10 of an oxide of Bi is typically within about 10% of the measured edge of absorption.", "With spin–orbit coupling a gap in r²SCAN+rVV10 is usually too narrow, so it needn't be nearer the real one than the gap without."], "caution": "The crystal's structure or ground state is in some doubt; see the notes after the results.", "values": {"host_band_gap_eV": 3.9, "stable_charges": [1, -1], "transition_levels": [{"charges": "+1/-1", "above_valence_band_eV": 1.35, "below_conduction_band_eV": 2.55}], "formation_energy_with_fermi_level_at_valence_band_top_eV": {"+1": 0.16, "-1": 2.87}, "formation_energy_with_fermi_level_in_mid_gap_eV": 0.92, "growth_for_these_energies": {"favours_the_defect": "most", "chemical_potentials_from_elements_at_0_K_eV": {"Sb": -1.41, "Te": 0.0}, "in_equilibrium_with": ["elemental Te", "solid Bi₂WO₆ from the Materials Project", "solid BiSbO₄ from the Materials Project", "solid Bi₂W₃O₁₀(TeO₃)₂ from the Materials Project"]}}, "structure": {"cell": {"a": 12.478, "b": 5.584, "c": 12.224, "beta": 91.19}, "sites": [["Bi", "8f", 0.0921, 0.2443, 0.0463], ["W", "4e", 0, 0.8142, 0.25], ["Te", "8f", 0.1928, 0.2682, 0.3581], ["O", "8f", 0.0021, 0.0961, 0.8998], ["O", "8f", 0.0761, 0.3942, 0.4383], ["O", "8f", 0.1101, 0.3849, 0.7409], ["O", "8f", 0.1156, 0.1096, 0.2453], ["O", "8f", 0.2186, -0.0024, 0.4499]], "relaxed_in": "r²SCAN+rVV10", "starting_structure": "a calculated one from the Materials Project"}, "ground_state": {"method": "r²SCAN+rVV10", "program": "our DFT code", "energy_above_hull_meV_per_atom": 0, "magnetic_order": "none"}, "notes_on_the_results": {"notes": ["Aligned by the mean electrostatic potential, HSE06's valence-band top lies 0.50 eV below r²SCAN+rVV10's, and its conduction-band bottom 0.35 eV above r²SCAN+rVV10's, whose gap is 3.06 eV with the supercell's settings. These values leave out spin–orbit coupling, which narrows the ground state's gap by 0.27 eV. Unless it is said below, a deep level stays put while those edges move, so its depth changes by that edge's shift.", "The level (+1/−1) takes more than one electron at once (negative U), and there the charge 0 lies 0.29 eV higher with its hole self-trapped (and its self-interaction taken out).", "At a charge of −1, it has 3 O at 1.98 to 2.01 Å, where Te had 3 O at 1.90 Å. At a charge of +1, it has 5 O at 1.93 to 2.14 Å, where Te had 3 O at 1.90 Å, and lies 0.3 Å off the site, and one O atom has moved 1.0 Å towards the defect's site.", "The following capture's numbers are only for information, and aren't settled, since one of its two states is never stable. At a charge of 0 the defect can capture an electron from the conduction-band bottom, which frees 2.84 eV. The atoms then move, by 3.3 amu^½ Å in mass-weighted distance, and give 0.84 eV to phonons, so the emission peaks at 2.00 eV. Of that relaxation, 0.25 eV is the correction for the cell's size, mostly for the ions' polarisation beyond it. The motion and its forces are only those within the cell. By the forces that set off that motion, the phonons' mean energy is 62 meV, and so the Huang–Rhys factor is 13. That makes the band 0.54 eV wide at half its height in the cold, and 0.59 eV at 300 K. The two states' parabolas cross 1.2 eV up, which is the classical barrier to capture without light. Any error in HSE06's gap passes into these energies. This capture is at the level (0/−1), 1.07 eV above the valence-band top and 2.84 eV below the conduction-band bottom. That isn't among the levels above, since the state at a charge of 0 misses being stable by 0.29 eV where it comes nearest. In that state the hole traps itself. 34% of its orbital is on one Sb, with 30% in all on three O nearby. The Sb's 3 bonds to O, of 1.98 to 2.01 Å, shorten by 0.06 Å. Farther out, one O at 2.98 Å moves most, by 0.21 Å inwards.", "With the Fermi level at the valence-band top, the formation energy is 1.80 eV at a charge of 0. By these runs that charge is never stable.", "O₂ is taken as no richer than at 1000 K and 1 bar, and all else is at 0 K. With the Fermi level less than 1.03 eV below the conduction-band bottom its energy is below zero, so it would form until it had pushed the Fermi level back.", "The remaining notes are on the crystal's structure and ground state.", "The ground state's band edges weren't searched for again with spin–orbit coupling, so its gap with that may be too wide."], "on_the_method": {"known_error": "Twenty donors' levels were 0.15 eV from measured ones on average, but the seven deeper than 0.1 eV were 0.4 off and the worst 1.4; formation energies were 0.5 eV off for Schottky and Frenkel pairs, nearly all in halides, and a like calculation of neutral oxygen vacancies was 0.8 eV off."}}, "run_times": {"this_property": ["Our DFT code, r²SCAN single point (30 atoms, 24 k-points): 17 s on 4 vCPUs (AMD EPYC).", "Our DFT code, r²SCAN single point (30 atoms, 108 k-points): 17 s on 16 vCPUs (AMD EPYC).", "Our DFT code, r²SCAN single point with band energies, 2 runs (30 atoms, 24 k-points): 10 s (bands at 44 k-points) and 10 s (bands at 12 k-points) on 16 vCPUs (AMD EPYC).", "Our DFT code, HSE06 single point with band energies (30 atoms, 24 k-points, bands at 1 k-point): 2.9 min on 16 vCPUs (AMD EPYC).", "Our DFT code, r²SCAN single point with band energies (30 atoms, 60 k-points, bands at 4 k-points): 19 s on 16 vCPUs (Intel Xeon).", "Our DFT code, r²SCAN DFPT Γ-point phonons, permittivity and Born charges with their ground state (30 atoms, 24 k-points, further k-points of its own for the field's response): 1.8 min on 16 vCPUs (Intel Xeon).", "pydefect, finite-size charge corrections, 14 runs: 2 to 3 s each on 4 vCPUs, summing to 32 s.", "Its runs, timed or not, include those on the perfect crystal, and any on an element, but not those behind its hull of competing phases."]}}